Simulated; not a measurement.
{"formula": "Ca2GeSiN4", "space_group": "I-4", "property": "point defect", "of": {"defect": "V on Ge's site"}, "method": {"name": "r²SCAN supercell at one k-point, searched from several starting structures in PBEsol, relaxed in VASP, given its energies by single points in our DFT code, corrected for its size, and set against HSE06's band edges", "program": "VASP 6.6.1 for the supercells' structures, with our DFT code for their energies, our DFT code for the band edges and the permittivity, and pydefect 0.10.1 for the correction", "known_error": "Twenty-nine levels of Ti to Cu, nearly all in tetrahedral semiconductors, were 0.2 eV from measured ones on average, but both in gaps of over 3.5 eV were 0.8 too high; formation energies were 0.5 eV off for Schottky and Frenkel pairs, nearly all in halides, and a like calculation of neutral oxygen vacancies was 0.8 eV off. All those tests but the oxygen vacancies' had VASP's energies for the supercells, and not our DFT code's. The cells weren't relaxed again in our DFT code, which would usually change the energies only slightly. A capture's relaxation and emission peak are more sensitive to that."}, "notes": ["Charges from +1 to −3 were calculated, in a supercell of 64 atoms whose images lie 10.3 Å apart. There, at one mean-value k-point, away from Γ, VASP relaxed 22 defect structures with PBEsol, and then, with r²SCAN, the best at each charge that the defect held. A relaxation stops, often at its first step in the second functional, once it is predicted to gain under 4 meV more in the first or 8 meV in the second, and that gain is counted. One that runs out of steps may have up to 50 meV left. The size correction (after Kumagai and Oba) uses a static permittivity of 11 to 21 by axis.", "The remaining notes are on the crystal's structure and ground state.", "The gap in r²SCAN is typically 20 to 30% too narrow, by our tests."], "caution": "Some of these results are doubtful; see the notes after them.", "structure": {"cell": {"a": 5.327, "c": 7.068}, "sites": [["Ca", "2a", 0, 0, 0], ["Ca", "2c", 0, 0.5, 0.25], ["Ge", "2b", 0, 0, 0.5], ["Si", "2d", 0, 0.5, 0.75], ["N", "8g", 0.1591, 0.2599, 0.6295]], "relaxed_in": "r²SCAN", "starting_structure": "a calculated one from the Open Quantum Materials Database"}, "values": {"host_band_gap_eV": 5.01, "stable_charges": [1, 0, -1, -2, -3], "transition_levels": [{"charges": "+1/0", "above_valence_band_eV": 2.86, "below_conduction_band_eV": 2.15}, {"charges": "0/-1", "above_valence_band_eV": 3.41, "below_conduction_band_eV": 1.6}, {"charges": "-1/-2", "above_valence_band_eV": 4.51, "below_conduction_band_eV": 0.5}, {"charges": "-2/-3", "above_valence_band_eV": 4.97, "below_conduction_band_eV": 0.04}], "formation_energy_with_fermi_level_at_valence_band_top_eV": {"+1": -1.09, "0": 1.77, "-1": 5.18, "-2": 9.69, "-3": 14.66}, "formation_energy_with_fermi_level_in_mid_gap_eV": 1.41, "growth_for_these_energies": {"chemical_potentials_from_elements_at_0_K_eV": {"V": -2.88, "Ge": -0.03}, "in_equilibrium_with": ["the phases into which the crystal would decompose, in its place", "solid CaGeN₂ from our own calculations", "solid CaGe₂ from the Materials Project", "solid Ca₂GeN₂ from the Materials Project", "solid Ca₂VN₃ from the Materials Project"]}, "unpaired_electrons": {"+1": 0, "0": 1, "-1": 2, "-2": 3, "-3": 4}, "capture_of_a_carrier": {"charge_before": 0, "captures": "hole", "zero_phonon_line_eV": 2.86, "relaxation_energy_eV": 1.02, "mean_phonon_energy_meV": 68, "huang_rhys_factor": null, "classical_barrier_to_nonradiative_capture_eV": 0.82, "emission_peak_if_radiative_eV": 1.84, "emission_width_at_300_K_eV": 0.67}}, "ground_state": {"method": "r²SCAN", "program": "our DFT code", "energy_above_hull_meV_per_atom": 16, "magnetic_order": "none"}, "notes_on_the_results": {"notes": ["Aligned by the mean electrostatic potential, HSE06's valence-band top lies 0.56 eV below r²SCAN's, and its conduction-band bottom 0.11 eV above r²SCAN's, whose gap is 4.34 eV with the supercell's settings. Unless it is said below, a deep level stays put while those edges move, so its depth changes by that edge's shift.", "The formation energies and levels are from single points in our DFT code with r²SCAN, at the same k-point, on the structures that VASP relaxed: the perfect cell's and the defect's at charges of +1, 0, −1, −2 and −3. The elements' energies are our DFT code's too, as the chemical potentials are. The structures, the spins, the orbitals that decide which states count and the relaxation that follows a capture are VASP's. So are r²SCAN's own gap and band edges above, and the energy by which the perfect crystal traps a carrier, which therefore compares only roughly with the energies here.", "At a charge of +1, it has 4 N at 1.81 Å, where Ge had 4 N at 1.86 Å. At a charge of 0, with one unpaired electron and 93% of the atoms' spin on one V, it has 4 N at 1.88 Å, where Ge had 4 N at 1.86 Å. At a charge of −1, with two unpaired electrons and 92% of the atoms' spin on one V, it has 4 N at 1.96 Å, where Ge had 4 N at 1.86 Å. At a charge of −2, with three unpaired electrons and 88% of the atoms' spin on one V, it has 4 N at 1.99 to 2.09 Å, where Ge had 4 N at 1.86 Å. At a charge of −3, with four unpaired electrons and 81% of the atoms' spin on one V, it has 4 N at 2.08 Å, where Ge had 4 N at 1.86 Å.", "By these energies the crystal can't form from N₂ at 1000 K and 1 bar (−1.03 eV for N), so, of the growths that its competing phases allow, the one that needs the least of that gas is taken, whether or not it is the best. These energies put the crystal 15 meV per atom above its competing phases of other formulas, which is within the functional's error, so it is taken as level with them, which narrows the chemical potentials' range or fixes them.", "At a charge of 0 the defect can capture a hole from the valence-band top, which frees 2.86 eV. The atoms then move, by 5.3 amu^½ Å in mass-weighted distance, and give 1.02 eV to phonons, so the emission peaks at 1.84 eV. Of that relaxation, 0.30 eV is the correction for the cell's size, mostly for the ions' polarisation beyond it. The motion and its forces are only those within the cell. By the forces that set off that motion, the phonons' mean energy is 68 meV, and so the Huang–Rhys factor is 15. That makes the band 0.62 eV wide at half its height in the cold, and 0.67 eV at 300 K. The two states' parabolas cross 0.82 eV up, which is the classical barrier to capture without light. Any error in HSE06's gap passes into these energies. Stiff modes rule the phonons' mean energy, and far softer ones the atoms' motion, so that Huang–Rhys factor can't be trusted. This isn't the light of a transition within V's own d or f shells, which wasn't calculated. The hole is taken from its band's edge, though by this method it first traps itself in this crystal, by perhaps 0.23 eV, which would lower the zero-phonon line by as much. In our tests in GaN, this method's emission peaks were 0.15 to 0.9 eV too low.", "Where V has a partly filled d or f shell, its levels are less sure, since r²SCAN misplaces such a shell. That near the conduction-band bottom, and at so high a charge, (−2/−3) may not lie in the gap at all, given the error of the correction for the cell's size.", "With the Fermi level less than 1.09 eV above the valence-band top, or less than 0.16 eV below the conduction-band bottom, its energy is below zero, so it would form until it had pushed the Fermi level back.", "The size correction reaches 1.5 eV, so the energy at a charge of −3 is less sure. The level (−2/−3) lies inside r²SCAN's own conduction band, and would leave the gap if it moved with that edge to HSE06's. By this method, the last electron at a charge of −2 and −3 is bound hardly more deeply, if at all, than one that traps itself in the perfect crystal, which gains 0.82 eV with its self-interaction avoided. So it may belong or pass to the host, and those charges may not be stable. Only the nearest neighbours are listed, so longer bonds may be left out. HSE06 often makes so wide a gap too narrow, by a few tenths of an eV or, in the widest, by over 2 eV, so levels may lie further from one edge or both than is given, and one just inside the true gap may be missed. The edges' error also passes into the formation energies of charged states, and of those with a shallow or localised carrier.", "The remaining notes are on the crystal's structure and ground state.", "The crystal lies 16 meV per atom above another structure of this formula, one from our own calculations in space group Pc."]}, "run_times": {"this_property": ["Our DFT code, r²SCAN single point (8 atoms, 108 k-points): 5 s on 4 vCPUs (AMD EPYC).", "Our DFT code, HSE06 single point with band energies (8 atoms, 4×4×4 k-mesh, bands at 2 k-points): 15 s on 16 vCPUs (AMD EPYC).", "Our DFT code, r²SCAN single point with band energies (8 atoms, 6×6×6 k-mesh, bands at 4 k-points): 7 s on 4 vCPUs (AMD EPYC).", "Our DFT code, r²SCAN DFPT Γ-point phonons, permittivity and Born charges with their ground state (8 atoms, 108 k-points, further k-points of its own for the field's response): 13 s on 16 vCPUs (AMD EPYC).", "pydefect, finite-size charge corrections, 24 runs: 2 to 3 s each on 4 vCPUs, summing to 52 s.", "Our DFT code, r²SCAN single point, 6 runs (64 atoms, 1 k-point): from 22 s (charged cell) to 76 s (spin-polarised, charged cell) on 4 vCPUs (Intel Xeon), summing to 4.8 min.", "Its runs, timed or not, include those on the perfect crystal, and any on an element, but not those behind its hull of competing phases."]}}